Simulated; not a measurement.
{"formula": "Pd3RhSe8", "space_group": "R-3m", "property": "optical response and colour of a metal", "method": {"name": "r²SCAN+rVV10", "program": "dft", "known_error": "In our tests on 21 metals, its reflectance near 633 nm missed the measured one by 4 percentage points in the median, but by 19 to 28 in copper, TiN and AuAl₂, and in an earlier test by 38 in VN."}, "notes": ["The spectrum is that of independent particles, without local fields or spin–orbit coupling. The free electrons' damping isn't calculated, but taken as 0.1 eV. The transitions between bands are smeared by 0.1 eV, and their lifetimes, which would smooth peaks and dips, are left out.", "A reflectance is a flat surface's at normal incidence, and the colour is that of its mirror reflection in daylight. They and ε are means over polarisations. The film is free-standing and has that mean ε, and the sunlight is AM1.5G. The sphere is far smaller than the wavelength, and a value for a range is a mean over photon energy. The dip is the lowest clear local minimum from 390 to 750 nm, and its place is only rough.", "Local fields would change ε most for light polarised perpendicular to its layers.", "The lowest plasmon is taken as the first energy at which ε₁ rises through zero with an ε₂ under 2, or under 5 if that zero is sharp. The strongest peak of energy loss can lie far higher. Over 8 eV ε₁ often grazes zero, so the plasmon can be many eV wide, and another zero could have counted. Its energy hasn't been tested against measurement."], "values": {"unscreened_plasma_energy_of_free_electrons_eV": 2.24, "least_unscreened_plasma_energy_over_polarisations_eV": 1.73, "polarisation_of_plasmon_and_onset": "across c", "lowest_plasmon_eV": 19.93, "interband_onset_eV": null, "reflectance_percent": {"450 nm": 47, "550 nm": 51, "633 nm": 51, "650 nm": 50}, "permittivity_at_633_nm": {"ε1": 6.0, "ε2": 21}, "dip_in_reflectance": {"wavelength_nm": 430, "reflectance_percent": 46}, "interband_ε2": {"0.5 eV": 33, "0.75 eV": 17, "1 eV": 23, "1.25 eV": 18, "1.5 eV": 19, "2 eV": 21, "3 eV": 14, "5 eV": 4.2}, "colour_CIELAB": {"L*": 76, "a*": 0, "b*": 4, "C*": 4}, "sunlight_absorbed_by_an_opaque_piece_percent": 50, "daylight_through_a_10_nm_film_percent": 24, "width_of_hyperbolic_range_eV": 0.0, "absorption_of_a_small_sphere_in_water_um2_per_um3": {"400 to 700 nm": 15, "700 to 1350 nm": 4.8}, "mean_interband_ε2_from_800_to_2500_nm": 21}, "structure": {"cell": {"a": 7.362, "c": 16.472}, "sites": [["Pd", "9d", 0.5, 0, 0.5], ["Rh", "3b", 0, 0, 0.5], ["Se", "6c", 0, 0, 0.2464], ["Se", "18h", 0.1647, 0.8353, 0.5797]], "relaxed_in": "r²SCAN+rVV10", "starting_structure": "a calculated one from the Alexandria database"}, "ground_state": {"method": "r²SCAN+rVV10", "program": "dft", "energy_above_hull_meV_per_atom": 53, "magnetic_order": "none"}, "notes_on_the_results": {"notes": ["The free electrons' plasma energy is 2.24 eV (2.5 across c and 1.7 along c). The plasmon is given for light polarised across c, where the crystal conducts best. That polarisation's ε₁ first rises through zero at 0.32 eV, but with an ε₂ of 41 that is too damped to count as a plasmon. The lowest zero that is sharp, or has little loss, is the plasmon at 19.93 eV.", "Up to 8 eV, the mean ε₂ of the transitions between bands has local peaks of 34 at 0.5 eV and 22 at 1.8 eV. For light polarised across c, the ε₂ of the transitions between bands is already over 1 at 0.3 eV, the lowest energy that is looked at, so no onset is given. A clear window, in which it stays under 1 just above the plasmon, is looked for only where the plasmon lies under 5 eV.", "At 633 nm, depending on the polarisation, it reflects 53% across c and 45% along c, a contrast of 8 points.", "Between 0.5 and 5 eV, a small sphere of it in water absorbs with its most prominent peak at 4.76 eV, where its cross-section for each volume is 100 μm² per μm³ and ε is −2.0 + 3.4i for the polarisation that absorbs most. The sphere's plasmon needs ε₁ near −3.5 and a small ε₂.", "From 3.93 eV to 5.19 eV, ε₁ is negative for one polarisation and positive for another, and that is the widest of several such stretches. But to count as hyperbolic it has to be larger in size than ε₂ in both, and no such range is 0.05 eV wide. Within that stretch it comes nearest at 4.27 eV, where ε is −3.3 + 5.6i across c and 2.9 + 5.0i along c."]}, "run_times": {"this_property": ["r²SCAN+rVV10 single point with independent-particle optics (12 atoms, 7×7×7 k-mesh, 194 bands, k·p interpolation between the k-points): 61 s on 16 vCPUs (Intel Xeon)."]}}